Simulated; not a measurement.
{"formula": "SnO2", "space_group": "P4_2/mnm", "property": "a dopant's or impurity's charge states, levels and formation energy", "of": {"defect": "B on O's site"}, "series": ["Guests on O's site in SnO2 (P4_2/mnm)", "B on O's site in different crystals"], "results": {"r²SCAN": {"method": {"name": "r²SCAN supercell at one k-point, searched from several starting structures in PBEsol, corrected for its size, and set against HSE06's band edges, with the energies of the states that are stable or nearly so from a larger supercell of 144 atoms", "program": "VASP 6.6.1 for the supercells and the alignment of the band edges, and our DFT code for the host's permittivities, gap in HSE06 and competing phases, with our own scripts for the search, the relaxations and the size correction", "known_error": "As it's run here, against 16 measured levels of s and p elements on a site (12 in Si or Ge), this method was 0.09 eV off on average, or 7% of the gap (34% at worst), where guessing mid-gap is 31% off. That passed our mark. It gave no value for 2 more. The tests of the method as it's run here weren't blind: the calculation, and our rules for which values count, were refined after results on those cases had been seen, though nothing was fitted to them. Formation energies were checked only for 8 interstitial 3d metals in Si, and were 0.43 eV (16%) from measured ones on average, and mostly too low.", "formation_energies": "They are VASP's, all lowered by 0.36 eV, which is our DFT code's difference from it on single points at a charge of +5, each with its own elements. That is because VASP's PAW files here are lighter. At a charge of +2 the shifted energy still lies about 0.23 eV below our DFT code's. The codes' difference can change with the guest's valence and bonds, so at another charge most of that shift may not apply."}, "values": {"host_band_gap_in_HSE06_eV": 2.85, "stable_charges": [5, 3, 2], "further_charges_may_be_stable": true, "transition_levels": [{"charges": "+5/+3", "above_valence_band_eV": 1.45, "below_conduction_band_eV": 1.4}, {"charges": "+3/+2", "above_valence_band_eV": null, "below_conduction_band_eV": null}], "formation_energy_with_fermi_level_at_valence_band_top_eV": {"+5": -7.42, "+4": -5.9, "+3": -4.51, "+2": null}, "formation_energy_with_fermi_level_in_mid_gap_eV": -0.29, "growth_for_these_energies": {"favours_the_defect": "most", "chemical_potentials_from_elements_at_0_K_eV": {"B": -2.24, "O": -2.81}, "in_equilibrium_with": ["elemental Sn", "solid Sn₃B₄O₉ from OQMD"]}, "unpaired_electrons": {"+5": 0, "+3": 0, "+2": 1}, "capture_of_a_carrier": {"charge_before": 4, "captures": "electron", "zero_phonon_line_eV": 1.46, "relaxation_energy_eV": 0.72, "mean_phonon_energy_meV": 36, "huang_rhys_factor": 19.9, "classical_barrier_to_nonradiative_capture_eV": 0.2, "emission_peak_if_radiative_eV": 0.75, "emission_width_at_300_K_eV": 0.49}}, "bader_charges": {"method": "Bader's partition of r²SCAN's density in our DFT code, on VASP's structures and spins, in units of e. They are usually much smaller than formal charges.", "by_the_cell's_charge": {"+5": {"guest": 2.42, "atom_that_it_replaces": -1.31, "nearest_neighbours": [{"element": "O", "count": 4, "mean_charge": -1.43, "in_the_perfect_crystal": -1.31}]}, "+3": {"guest": 2.41, "atom_that_it_replaces": -1.31, "nearest_neighbours": [{"element": "O", "count": 4, "mean_charge": -1.44, "in_the_perfect_crystal": -1.31}]}}}, "second_code": {"method": "Our DFT code repeated the stable states in r²SCAN as single points on VASP's structures and spins, with its own PAW files and its own energies of the elements. It then searched each for a lower electronic state, with the spin free and the atoms held. The structures, the band edges, any change in a larger supercell and any hydrogen-like estimate are taken from the first calculation, so those aren't checked. For a localised carrier only the closed shell at its structure was repeated, since its energy is taken from that.", "levels_above_valence_band": {"(+5/+3)": {"VASP_eV": 1.45, "dft_eV": 1.54, "difference_as_percent_of_the_gap": 3.2}}, "formation_energy_from_the_elements_in_mid_gap": {"dft_eV": 0.27, "difference_as_percent": -56.7}, "search_by_charge": {"+5": "It found no state more than 0.05 eV lower.", "+3": "It found no state more than 0.05 eV lower."}}}, "HSE06": {"method": {"name": "HSE06 supercell at one k-point, with the atoms relaxed from where r²SCAN left them after a search in PBEsol, and corrected for its size, with r²SCAN's changes of energy in a larger supercell of 144 atoms", "program": "Our DFT code, after the semilocal runs in VASP 6.6.1, with our own scripts for the search, the relaxations and the size correction", "known_error": "As it's run here, against 18 measured levels of s and p elements on a site (13 in Si or Ge), this method was 0.08 eV off on average, or 9% of the gap (36% at worst), and mostly too high, where guessing mid-gap is 32% off. That passed our mark. The tests of the method as it's run here weren't blind: the calculation, and our rules for which values count, were refined after results on those cases had been seen, though nothing was fitted to them."}, "values": {"host_band_gap_eV": 2.86, "stable_charges": [5, 3, 2, 1, 0], "transition_levels": [{"charges": "+5/+3", "above_valence_band_eV": 1.57, "below_conduction_band_eV": 1.29}, {"charges": "+3/+2", "rests_on": "a hydrogen-like model with r²SCAN's band mass", "above_valence_band_eV": 2.64, "below_conduction_band_eV": 0.22, "kind": "shallow donor"}, {"charges": "+2/+1", "rests_on": "a hydrogen-like model with r²SCAN's band mass", "above_valence_band_eV": 2.76, "below_conduction_band_eV": 0.1, "kind": "shallow donor"}, {"charges": "+1/0", "rests_on": "a hydrogen-like model with r²SCAN's band mass", "above_valence_band_eV": 2.84, "below_conduction_band_eV": 0.03, "kind": "shallow donor"}]}}, "DD-RSH-CAM": {"method": {"name": "DD-RSH-CAM supercell at one k-point, with the atoms relaxed from where r²SCAN left them after a search in PBEsol, and corrected for its size, with r²SCAN's changes of energy in a larger supercell of 144 atoms", "program": "Our DFT code, after the semilocal runs in VASP 6.6.1, with our own scripts for the search, the relaxations and the size correction", "known_error": "As it's run here, against 16 measured levels of s and p elements on a site (13 in Si or Ge), this method was 0.10 eV off on average, or 10% of the gap (42% at worst), and mostly too high, where guessing mid-gap is 31% off. That passed our mark. It gave no value for 2 more. The tests of the method as it's run here weren't blind: the calculation, and our rules for which values count, were refined after results on those cases had been seen, though nothing was fitted to them."}, "values": {"host_band_gap_eV": 4.14, "stable_charges": null, "transition_levels": [{"charges": "+5/+3", "above_valence_band_eV": 2.6, "below_conduction_band_eV": 1.54}, {"charges": "+3/+2", "above_valence_band_eV": 4.0, "below_conduction_band_eV": 0.14}, {"charges": "+2/+1", "above_valence_band_eV": null, "below_conduction_band_eV": null}, {"charges": "+1/0", "above_valence_band_eV": null, "below_conduction_band_eV": null}]}}}, "formation_energy_from_the_elements_in_mid_gap": {"about": "The guest comes from its element at 0 K, and any atom that it replaces returns to its own, so no compound limits their chemical potentials. The Fermi level is in the middle of HSE06's gap, and each method has its own lowest charge there. The elements have r²SCAN's structures and magnetic orders in each method, but for weak moments and moves worth under 0.05 eV, and any change that r²SCAN found in a larger supercell is added in each. Unless it's noted otherwise, the r²SCAN and rev-vdW-DF2 values are VASP's, shifted by our DFT code's difference from it on single points in r²SCAN. The HSE06 value comes from the same code and supercells as its levels, with no dispersion forces. The rev-vdW-DF2 value comes from single points in VASP on r²SCAN's structures and spins, at each charge within 0.5 eV of the lowest in r²SCAN. HSE06's and rev-vdW-DF2's formation energies haven't been checked against measurements. The charge in mid-gap is +5 in r²SCAN, +5 in HSE06, +3 in rev-vdW-DF2. The shift of VASP's values is 0.36 eV downwards.", "r²SCAN": {"program": "VASP, shifted towards our DFT code", "charge": 5, "energy_eV": 0.27}, "HSE06": {"program": "our DFT code", "charge": 5, "energy_eV": -0.1, "by_charge_with_fermi_level_at_valence_band_top_eV": {"+5": -7.25, "+3": -4.11}}, "rev-vdW-DF2": {"program": "VASP, shifted towards our DFT code", "charge": 3, "energy_eV": -0.09}, "agreement": {"on_the_sign": "too near zero to tell", "spread_eV": 0.37, "spread_as_percent_of_the_mean_size": 241}}, "explaining_quantities": {"about": "These are for the first supercell, and the charges that came out stable, except those whose energy is only an estimate. Each functional relaxes from the last one's structure, and stops once it's predicted to gain under 8 meV more (16 in r²SCAN, after its first step), so distances may be a few hundredths of an Å off its own minimum, or still the last one's. One k-point can split bonds that should be equal, by as much as 6% for a soft centre in a narrow gap, and so a splitting of that size doesn't show a real distortion. A guest's move off its site may be false too. Orbitals are Kohn–Sham ones at the supercell's one k-point, which misses the band edges, and count from that functional's own valence-band top with no correction for the cell's charge, so they aren't transition levels. The nearest atoms needn't all be bonded.", "host_band_edges_on_r²SCAN's_structure_with_the_mean_potentials_aligned": {"r²SCAN": {"valence_band_top_eV": 0.0, "conduction_band_bottom_eV": 1.8}, "HSE06": {"valence_band_top_eV": -0.92, "conduction_band_bottom_eV": 1.93}}, "host_static_permittivity_in_r²SCAN_principal_values": [9.6, 12.0, 12.0], "r²SCAN": {"moments_and_shares": "within VASP's atomic spheres", "nearest_atoms_of_the_replaced_atom_Å": {"Sn": [2.06, 2.07, 2.07]}, "by_charge": {"+5": {"nearest_atoms_Å": {"O": [1.48, 1.5, 1.51, 1.51]}, "guest_off_its_site_Å": 1.84, "largest_move_of_a_host_atom_Å": 2.53, "the_cell's_moment_μB": 0, "highest_filled_orbital": {"eV": -0.25, "percent_on_the_guest": 0}, "lowest_empty_orbital": {"eV": 2.04, "percent_on_the_guest": 0}}, "+3": {"nearest_atoms_Å": {"O": [1.5, 1.5, 1.5, 1.5]}, "guest_off_its_site_Å": 2.99, "largest_move_of_a_host_atom_Å": 0.45, "the_cell's_moment_μB": 0, "highest_filled_orbital": {"eV": 0.93, "percent_on_the_guest": 0}, "lowest_empty_orbital": {"eV": 2.88, "percent_on_the_guest": 0}}, "+2": {"is_settled": false, "nearest_atoms_Å": {"O": [1.46, 1.5, 1.51, 1.52]}, "guest_off_its_site_Å": 3.08, "largest_move_of_a_host_atom_Å": 0.49, "percent_of_the_trapped_carrier_on_the_guest": 0}}}, "HSE06": {"moments_and_shares": "Hirshfeld's and Voronoi's, in our DFT code", "nearest_atoms_of_the_replaced_atom_Å": {"Sn": [2.06, 2.06, 2.06]}, "by_charge": {"+5": {"nearest_atoms_Å": {"O": [1.48, 1.49, 1.51, 1.51]}, "guest_off_its_site_Å": 1.84, "largest_move_of_a_host_atom_Å": 2.5, "the_cell's_moment_μB": 0, "highest_filled_orbital": {"eV": -0.24, "percent_on_the_guest": 0}, "lowest_empty_orbital": {"eV": 3.25, "percent_on_the_guest": 0}}, "+3": {"nearest_atoms_Å": {"O": [1.49, 1.49, 1.5, 1.5]}, "guest_off_its_site_Å": 2.99, "largest_move_of_a_host_atom_Å": 0.45, "the_cell's_moment_μB": 0, "highest_filled_orbital": {"eV": 1.71, "percent_on_the_guest": 0}, "lowest_empty_orbital": {"eV": 4.02, "percent_on_the_guest": 0}}}}, "DD-RSH-CAM": {"moments_and_shares": "Hirshfeld's and Voronoi's, in our DFT code", "nearest_atoms_of_the_replaced_atom_Å": {"Sn": [2.06, 2.06, 2.07]}, "by_charge": {"+5": {"is_settled": false, "nearest_atoms_Å": {"O": [1.47, 1.48, 1.5, 1.5]}, "guest_off_its_site_Å": 1.84, "largest_move_of_a_host_atom_Å": 2.48, "the_cell's_moment_μB": 0, "highest_filled_orbital": {"eV": -0.23, "percent_on_the_guest": 0}, "lowest_empty_orbital": {"eV": 4.58, "percent_on_the_guest": 0}}, "+3": {"is_settled": false, "nearest_atoms_Å": {"O": [1.49, 1.49, 1.49, 1.5]}, "guest_off_its_site_Å": 2.99, "largest_move_of_a_host_atom_Å": 0.45, "the_cell's_moment_μB": 0, "highest_filled_orbital": {"eV": 2.38, "percent_on_the_guest": 0}, "lowest_empty_orbital": {"eV": 5.4, "percent_on_the_guest": 0}}, "+2": {"is_settled": false, "nearest_atoms_Å": {"O": [1.46, 1.49, 1.49, 1.51]}, "guest_off_its_site_Å": 3.11, "largest_move_of_a_host_atom_Å": 0.52, "the_cell's_moment_μB": 1, "moment_on_the_guest_μB": 0.0, "highest_filled_orbital": {"eV": 3.7, "percent_on_the_guest": 0}, "lowest_empty_orbital": {"eV": 5.39, "percent_on_the_guest": 0}}}}}, "structure": {"host": {"relaxed_in": "r²SCAN", "relaxed_by": "our DFT code", "cell": {"a": 4.759, "c": 3.201}, "sites": [["Sn", "2a", 0, 0, 0], ["O", "4f", 0.3059, 0.3059, 0]], "starting_structure": "a measured one from the Crystallography Open Database"}, "defect_in_r²SCAN": {"supercell_vectors_Å": [[9.519, 0.0, 0.0], [0.0, 9.519, 0.0], [0.0, 0.0, 9.603]], "the_16_nearest_atoms_from_the_guest_by_charge_Å": {"+5": [["O", 1.02, -0.74, -0.78], ["O", 0.72, 1.11, 0.71], ["O", -1.13, 0.72, -0.7], ["O", -0.69, -1.11, 0.76], ["Sn", -2.54, 0.03, 0.97], ["Sn", 0.02, 2.62, -0.78], ["Sn", 0.19, -2.67, -0.64], ["Sn", 2.6, 0.12, 1.0], ["O", 0.98, 1.62, -2.29], ["O", 1.53, -0.83, 2.48], ["O", -1.48, 0.96, 2.48], ["Sn", 2.4, 0.14, -2.33], ["Sn", 0.06, -2.25, 2.5], ["O", -3.19, -0.9, -0.73], ["Sn", -2.51, 0.16, -2.31], ["O", 3.26, 1.0, -0.68]], "+3": [["O", -1.12, 0.71, 0.7], ["O", 1.1, -0.72, 0.73], ["O", 0.69, 1.11, -0.72], ["O", -0.7, -1.11, -0.73], ["Sn", 0.01, 2.55, 0.86], ["Sn", -2.55, -0.02, -0.9], ["Sn", 0.03, -2.57, 0.87], ["Sn", 2.52, -0.1, -1.0], ["O", 0.96, 1.52, 2.37], ["O", -0.92, -1.54, 2.38], ["O", -1.52, 0.94, -2.41], ["Sn", 2.4, 0.07, 2.36], ["Sn", -2.36, -0.09, 2.4], ["Sn", 0.12, -2.36, -2.43], ["Sn", -0.05, 2.37, -2.43], ["O", 3.26, 0.87, 0.67]], "+2, not settled": [["O", -0.7, -1.08, -0.69], ["O", 1.1, -0.72, 0.73], ["O", 0.68, 1.13, -0.74], ["O", -1.12, 0.74, 0.7], ["Sn", 0.04, 2.54, 0.79], ["Sn", 0.04, -2.57, 0.77], ["Sn", -2.52, -0.05, -0.98], ["Sn", 2.56, -0.11, -1.09], ["O", 1.0, 1.52, 2.31], ["O", -0.94, -1.58, 2.29], ["O", -1.47, 0.89, -2.49], ["Sn", -2.34, -0.09, 2.31], ["Sn", 2.42, 0.05, 2.28], ["Sn", -0.03, 2.34, -2.49], ["O", -3.24, -0.94, 0.68], ["O", 3.31, 0.86, 0.61]]}}}, "notes": {"on all the methods": ["Charges from +5 to −3 were calculated, in a supercell of 72 atoms whose images lie 9.5 Å apart. There, at one mean-value k-point, away from Γ, VASP relaxed 84 defect structures with PBEsol, and then, with r²SCAN, the best at each charge that the defect held. A relaxation stops, often at its first step in the second functional, once it is predicted to gain under 4 meV more in the first or 8 meV in the second (16 after its first step), and that gain is counted. One that runs out of steps may have up to 50 meV left. The size correction (after Kumagai and Oba) uses a static permittivity of 9.6 to 12.0 by axis. Of the structures in PBEsol, 36 began from random distortions, at charges of +5, +4 and +3. Where PBEsol left other forms near the best there, the lowest few were relaxed in r²SCAN too. Last, four in PBEsol began from the best structure of a nearby charge. That stage, with its finds carried to nearby charges, lowered the first supercell's own state by 0.55 eV at +3.", "Only the nearest neighbours are listed, so longer bonds may be left out.", "Every value leaves out spin–orbit coupling, which in r²SCAN hardly changes the host's gap.", "The host was relaxed with its symmetry kept. On a coarser k-mesh that both codes took, VASP's gap with the supercell's PAW files differs from our DFT code's in HSE06 by −0.016 eV (−0.5%), and in DD-RSH-CAM by −0.038 eV (−0.9%).", "DD-RSH-CAM's share of exact exchange comes from the electronic permittivity in r²SCAN, and wasn't made self-consistent. Fitted to the screening in the random-phase approximation on r²SCAN's bands, its inverse range is 1.46 Å⁻¹.", "The search can still miss a lower structure. In 91 settled defects of a random sample, twelve further random starting structures at each charge that they held lowered the least energy at some Fermi level by over 0.1 eV in 11, in r²SCAN's first supercell. The median of those falls was 0.4 eV (17% of the gap), and the largest 1.9 eV. Counting unstable charges too, 27 of 424 states fell by over 0.1 eV. This record's values include no such further random structures.", "To scale any error here, 0.1 eV is 3.5% of this crystal's gap in HSE06. The tests and other runs of ours that the methods' notes cite mostly used earlier builds of the programs."], "on r²SCAN": ["Aligned by the mean electrostatic potential, HSE06's valence-band top lies 0.92 eV below r²SCAN's, and its conduction-band bottom 0.13 eV above r²SCAN's, whose gap is 1.80 eV with the supercell's settings. Unless it is said below, a deep level stays put while those edges move, so its depth changes by that edge's shift.", "With r²SCAN, VASP also relaxed the states that are stable or nearly so in a larger supercell, of 144 atoms whose images lie 13.5 Å apart, and corrected them likewise. That changed their energies by +0.20 eV at +5, +0.19 eV at +4, +0.21 eV at +3 and +0.06 eV at +2 with the electron trapped. The results include those changes, while the structures and the relaxation that follows a capture are the first cell's. Any other charge takes the change of the nearest one that was repeated without a trapped carrier. Counting from the valence-band top, the first cell alone gave (+5/+3) at 1.45 eV; (+3/+1) not settled; (+1/0) not settled. Not all of that is settled. A still larger cell might move (+3/+2) and the formation energy by up to as much again, either way.", "The level (+5/+3) takes more than one electron at once, but there the charge +4 lies 0.06 eV higher, so near that a negative U isn't shown. It isn't known whether the defect can turn negative.", "At a charge of +3, it has 4 O at 1.50 Å, where O had 3 Sn at 2.06 Å (of which 3 Sn are now 2.71 to 4.73 Å away), and lies 3.0 Å off the site. At a charge of +5, it has 4 O at 1.48 to 1.51 Å, where O had 3 Sn at 2.06 Å (of which 3 Sn are now 2.75 to 3.34 Å away), and lies 1.8 Å off the site, and one O atom has moved 2.5 Å towards the defect's site. At a charge of +2 the defect has the localised electron. 26% of its orbital is on one Sn, with 19% on another Sn and 6% on one O nearby. The first Sn's 5 bonds to O, of 2.04 to 2.26 Å, lengthen by between 0.03 and 0.19 Å.", "At a charge of +4 the defect can capture an electron from the conduction-band bottom, which frees 1.46 eV. The atoms then move, by 3.5 amu^½ Å in mass-weighted distance, and give 0.72 eV to phonons, so the emission peaks at 0.75 eV. Of that relaxation, 0.38 eV is the correction for the cell's size, mostly for the ions' polarisation beyond it. The motion and its forces are only those within the cell. By the forces that set off that motion, the phonons' mean energy is 36 meV, and so the Huang–Rhys factor is 20. That makes the band 0.38 eV wide at half its height in the cold, and 0.49 eV at 300 K. The two states' parabolas cross 0.20 eV up, which is the classical barrier to capture without light. Any error in HSE06's gap passes into these energies. This capture is at the level (+4/+3), 1.39 eV above the valence-band top and 1.46 eV below the conduction-band bottom. That isn't among the levels above, since the state at a charge of +4 misses being stable by 0.06 eV where it comes nearest. In that state, with one unpaired electron and 39% of the atoms' spin on three Sn and one O, it has 4 O at 1.50 Å, where O had 3 Sn at 2.06 Å (of which 3 Sn are now 2.72 to 3.37 Å away), and lies 1.9 Å off the site, and one O atom has moved 2.7 Å towards the defect's site. Stiff modes rule the phonons' mean energy, so the Huang–Rhys factor is a lower bound. In our tests of an earlier version of this method in GaN, emission peaks were 0.15 to 0.9 eV too low, or 4 to 26% of its gap.", "At a charge of +5 the correction for the cell's size is 3.8 eV. It takes the charge as a point, and hasn't been tested here at so high a charge, so what rests on that state is less sure than usual.", "These further numbers aren't settled. By r²SCAN's own states, at +5, +4, +3, +1, 0 and −1, without the trapped one, (+1/0) lies 2.44 eV inside the conduction band. A level so far inside a band says little of the defect, since one of its two states is then far from the lowest at its charge.", "At a charge of +2 the electron is loosely trapped. In our tests such ones came out up to 1.1 eV deeper than in HSE06, so that charge's energy and levels aren't settled. Whether a charge more negative than +2 is stable isn't known, since that turns on an energy that this method can't give.", "These numbers aren't settled, and are only for information. With the Fermi level at the valence-band top, the formation energy came out at −1.89 eV at a charge of +2, 0.86 eV or less at +1, 3.69 eV or less at 0 and 10.03 eV at −1. A bound isn't a run's energy, but that of the next charge with a weakly bound carrier added. A localised carrier's energy is from an orbital of the distorted cell without it, and moves with its band edge from r²SCAN to HSE06. Counted from the valence-band top, the runs put the level (+3/+2) at 2.62 eV.", "O₂ is taken as no richer than at 1000 K and 1 bar, and all else is at 0 K. With the Fermi level less than 1.50 eV above the valence-band top its energy is below zero, so it would form until it had pushed the Fermi level back.", "The size correction reaches 3.8 eV in the first supercell, so the energy at a charge of +5 and +4 is less sure. HSE06 often makes so wide a gap too narrow, by a few tenths of an eV or, in the widest, by over 2 eV, so levels may lie further from one edge or both than is given, and one just inside the true gap may be missed. The edges' error also passes into the formation energies of charged states, and of those with a shallow or localised carrier.", "The chemical potentials rest on energies at 0 K in r²SCAN, by our DFT code, of the elements, the host and any competing phases, each relaxed within its symmetry and searched for lower magnetic states in small cells. Those phases were picked from lists of known and predicted crystals by earlier calculations and learned potentials' estimates, so one may have been missed. Unmeasured cells that seem to be only the host with a little of the guest weren't counted.", "The potentials depend on a compound of which our lists have no measured structure. If it isn't really so stable, the defect would usually cost less.", "Between the charges +5 and +3 this B's Bader charge changes by only 0.01 e, so the carriers that make that difference probably lie mostly on the host's atoms.", "At a charge of +3 it has moved so far that it is really an interstitial beside a vacancy."], "on HSE06": ["Our DFT code then relaxed the perfect cell and seven of the defect's structures in HSE06, on the same lattice. The perfect cell's atoms hardly moved. The valence-band top and the gap of 2.86 eV are HSE06's by our DFT code for the crystal's own cell, whose atoms were relaxed likewise, but on a k-mesh and with its symmetry kept. That widened the gap by 0.01 eV.", "At each structure's end our DFT code searched for a lower electronic state, with the net spin free. The atoms were held in that search, so it can miss a state that is lower only once they have moved. For the states that count it found none more than 0.03 eV lower.", "With r²SCAN, VASP also relaxed the states that are stable or nearly so in a larger supercell, of 144 atoms whose images lie 13.5 Å apart, and corrected them likewise. That changed their energies by +0.20 eV at +5, +0.19 eV at +4, +0.21 eV at +3 and +0.06 eV at +2. HSE06 wasn't run in that cell, and its energies at those charges are given the same changes. A still larger cell might move a level by up to as much again, either way. Any other charge takes the change of the nearest one that was repeated without a trapped carrier. Where its own electron is spread and not trapped, that state takes the change of the one without it.", "As the Fermi level rises through the gap, the defect's charge goes from +5 to +3, then +2, then +1, then 0. (+5/+3) lies 1.57 eV above the valence-band top and 1.29 eV below the conduction-band bottom. It takes more than one electron at once (negative U), and there the charge +4 lies 0.10 eV higher. (+3/+2) is shallow: no deeper state of its electron was found, and a hydrogen-like model with a calculated band mass of 0.22 free-electron masses binds it by roughly 0.22 eV. (+2/+1) is shallow: no deeper state of its electron was found, and a hydrogen-like model with a calculated band mass of 0.22 free-electron masses binds it by roughly 0.099 eV. (+1/0) is shallow: no deeper state of its electron was found, and a hydrogen-like model with a calculated band mass of 0.22 free-electron masses binds it by roughly 0.025 eV. No negative state was found to be stable in the gap.", "Counting from the valence-band top, the study from r²SCAN's energies, in HSE06's gap of 2.85 eV on r²SCAN's structure, has (+5/+3) at 1.45 eV; (+3/+2) at 2.62 eV; (+2/+1) not settled; (+1/0) not settled. That study's energy at a charge of +2 isn't plain r²SCAN's, whose self-interaction tends to spread a carrier. The trapped electron's energy is taken from its orbital, as calculated in the same structure without that carrier. Not all of that study's levels are settled.", "At a charge of +3, it has 4 O at 1.50 Å, where O had 3 Sn at 2.06 Å (of which 3 Sn are now 2.71 to 4.76 Å away), and lies 3.0 Å off the site. At a charge of +5, it has 4 O at 1.48 to 1.51 Å, where O had 3 Sn at 2.06 Å (of which 3 Sn are now 2.74 to 3.34 Å away), and lies 1.8 Å off the site, and one O atom has moved 2.5 Å towards the defect's site.", "The defect's own relaxation in HSE06 gained 0.03 eV at +5, 0.03 eV at +4, 0.03 eV at +3, 0.02 eV at +2, 0.03 eV at +1, 0.01 eV at 0 and 0.01 eV at −1.", "The following capture's numbers are only for information, and aren't settled, since one of its two states isn't counted as stable. At a charge of +3 the defect can capture a hole from the valence-band top, which frees 1.47 eV. The atoms then move, by 3.7 amu^½ Å in mass-weighted distance, and give 0.84 eV to phonons, so the emission peaks at 0.63 eV. Of that relaxation, 0.18 eV is the correction for the cell's size, mostly for the ions' polarisation beyond it. The motion and its forces are only those within the cell. By the forces that set off that motion, the phonons' mean energy is 48 meV, and so the Huang–Rhys factor is 18. That makes the band 0.47 eV wide at half its height in the cold, and 0.55 eV at 300 K. The two states' parabolas cross 0.12 eV up, which is the classical barrier to capture without light. Any error in HSE06's gap passes into these energies. This capture is at the level (+4/+3), 1.47 eV above the valence-band top and 1.39 eV below the conduction-band bottom. That isn't among the levels above, since the state at a charge of +4 misses being stable by 0.10 eV where it comes nearest. In that state, with one unpaired electron and 45% of the atoms' spin on three Sn, it has 4 O at 1.50 Å, where O had 3 Sn at 2.06 Å (of which 3 Sn are now 2.72 to 3.37 Å away), and lies 1.9 Å off the site, and one O atom has moved 2.6 Å towards the defect's site.", "At a charge of +5 the correction for the cell's size is 3.7 eV. It takes the charge as a point, and hasn't been tested here at so high a charge, so what rests on that state is less sure than usual.", "A shallow level's depth isn't the hybrid's own, since the model takes the mass and permittivity that the study in r²SCAN used. HSE06 often makes so wide a gap too narrow, by a few tenths of an eV or, in the widest, by over 2 eV, so levels may lie further from one edge or both than is given, and one just inside the true gap may be missed.", "At a charge of +3 it has moved so far that it is really an interstitial beside a vacancy."], "on DD-RSH-CAM": ["Our DFT code then relaxed the perfect cell and seven of the defect's structures in DD-RSH-CAM, on the same lattice. The perfect cell's atoms moved by up to 0.01 Å, which gained 0.02 eV, and the defect's structures were given the same moves beforehand. The valence-band top and the gap of 4.14 eV are DD-RSH-CAM's by our DFT code for the crystal's own cell, whose atoms were relaxed likewise, but on a k-mesh and with its symmetry kept. That widened the gap by 0.02 eV. DD-RSH-CAM's share of exact exchange falls from 100% at short range to 24% at long range, which is the inverse of the crystal's electronic permittivity, and is half way between at 0.3 Å.", "At each structure's end our DFT code searched for a lower electronic state, with the net spin free. The atoms were held in that search, so it can miss a state that is lower only once they have moved. For the states that count it found none more than 0.03 eV lower.", "With r²SCAN, VASP also relaxed the states that are stable or nearly so in a larger supercell, of 144 atoms whose images lie 13.5 Å apart, and corrected them likewise. That changed their energies by +0.20 eV at +5, +0.19 eV at +4, +0.21 eV at +3 and +0.06 eV at +2. DD-RSH-CAM wasn't run in that cell, and its energies at those charges are given the same changes. A still larger cell might move a level by up to as much again, either way. Any other charge takes the change of the nearest one that was repeated without a trapped carrier. Where its own electron is spread and not trapped, that state takes the change of the one without it.", "As the Fermi level rises through the gap, the defect's charge seems to go from +5 to +3, then +2, then +1, then 0. (+5/+3) lies 2.60 eV above the valence-band top and 1.54 eV below the conduction-band bottom. It takes more than one electron at once, but there the charge +4 lies 0.08 eV higher, so near that a negative U isn't shown. (+3/+2) lies 4.00 eV above the valence-band top and 0.14 eV below the conduction-band bottom. (+2/+1) isn't settled: at a charge of +1, a further electron may well be held like the one before it, but this method can't show by how much. (+1/0) isn't settled: at a charge of +1, a further electron may well be held like the one before it, but this method can't show by how much. It isn't known whether the defect can turn negative.", "Counting from the valence-band top, the study from r²SCAN's energies, in HSE06's gap of 2.9 eV, has (+5/+3) at 1.45 eV; (+3/+2) at 2.62 eV; (+2/+1) not settled; (+1/0) not settled. That puts (+5/+3) 1.40 eV and (+3/+2) 0.23 eV below HSE06's conduction-band bottom. That study's energy at a charge of +2 isn't plain r²SCAN's, whose self-interaction tends to spread a carrier. The trapped electron's energy is taken from its orbital, as calculated in the same structure without that carrier. Not all of that study's levels are settled.", "At a charge of +2, with one unpaired electron and 48% of the atoms' spin on two Sn, it has 4 O at 1.46 to 1.51 Å, where O had 3 Sn at 2.06 Å (of which 3 Sn are now 2.82 to 4.88 Å away), and lies 3.1 Å off the site. At a charge of +3, it has 4 O at 1.49 Å, where O had 3 Sn at 2.06 Å (of which 3 Sn are now 2.72 to 4.77 Å away), and lies 3.0 Å off the site. At a charge of +5, it has 4 O at 1.47 to 1.50 Å, where O had 3 Sn at 2.06 Å (of which 3 Sn are now 2.73 to 3.35 Å away), and lies 1.8 Å off the site, and one O atom has moved 2.5 Å towards the defect's site.", "At a charge of +1 it can rearrange, but the best such structure that was found misses being stable by 0.69 eV where it comes nearest: it has 3 O at 1.45 Å and 1 Sn at 2.25 Å, where O had 3 Sn at 2.06 Å (of which 2 Sn are now 3.15 to 4.06 Å away), and lies 2.4 Å off the site.", "The defect's own relaxation in DD-RSH-CAM gained 0.11 eV at +5, 0.10 eV at +4, 0.09 eV at +3, 0.10 eV at +2, 0.08 eV at +1, 0.03 eV at 0 and 0.04 eV at −1.", "The following capture's numbers are only for information, and aren't settled, since one of its two states isn't counted as stable. At a charge of +3 the defect can capture a hole from the valence-band top, which frees 2.52 eV. The atoms then move, by 3.3 amu^½ Å in mass-weighted distance, and give 0.85 eV to phonons, so the emission peaks at 1.67 eV. Of that relaxation, 0.21 eV is the correction for the cell's size, mostly for the ions' polarisation beyond it. The motion and its forces are only those within the cell. By the forces that set off that motion, the phonons' mean energy is 51 meV, and so the Huang–Rhys factor is 17. That makes the band 0.49 eV wide at half its height in the cold, and 0.56 eV at 300 K. The two states' parabolas cross 0.82 eV up, which is the classical barrier to capture without light. Any error in DD-RSH-CAM's gap passes into these energies. This capture is at the level (+4/+3), 2.52 eV above the valence-band top and 1.62 eV below the conduction-band bottom. That isn't among the levels above, since the state at a charge of +4 misses being stable by 0.08 eV where it comes nearest. In that state, with one unpaired electron and 44% of the atoms' spin on three Sn, it has 4 O at 1.49 Å, where O had 3 Sn at 2.06 Å (of which 3 Sn are now 2.71 to 3.38 Å away), and lies 1.9 Å off the site, and one O atom has moved 2.6 Å towards the defect's site.", "At a charge of +5 the correction for the cell's size is 3.7 eV. It takes the charge as a point, and hasn't been tested here at so high a charge, so what rests on that state is less sure than usual.", "These further numbers aren't settled. By DD-RSH-CAM's own states, at +5, +4, +3, +2, +1, 0 and −1, (+2/+1) lies 0.59 eV inside the conduction band, and (+1/0) lies 2.45 eV inside the conduction band. A level so far inside a band says little of the defect, since one of its two states is then far from the lowest at its charge.", "In our tests on oxides of Zn, Cd or main-group metals, DD-RSH-CAM's gap was usually wider than the measured one, in nine of them by 0.7 eV on average. So this gap may be too wide, and levels may lie nearer one edge or both than is given.", "At a charge of +2 and +3 it has moved so far that it is really an interstitial beside a vacancy."]}, "run_times": ["HSE06 single point, with a search for lower states, in our DFT code (72 atoms): 282 s on 8 vCPUs (AMD EPYC).", "HSE06 relaxation, with a search for lower states, in our DFT code, 8 runs (72 atoms): 14 to 29 s each on one H200.", "HSE06 band edges of the host in our DFT code (6 atoms): 7 s on 16 vCPUs (AMD EPYC).", "HSE06 relaxation of the host's own cell in our DFT code (6 atoms): 16 s on 8 vCPUs (AMD EPYC).", "HSE06 band edges of the host in our DFT code (6 atoms): 15 s on 8 vCPUs (AMD EPYC).", "DD-RSH-CAM single point, with a search for lower states, in our DFT code (72 atoms): 334 s on 8 vCPUs (AMD EPYC).", "DD-RSH-CAM relaxation, with a search for lower states, in our DFT code (72 atoms): 16 s on one H100.", "DD-RSH-CAM band edges of the host in our DFT code (6 atoms): 11 s on 16 vCPUs (AMD EPYC).", "DD-RSH-CAM relaxation of the host's own cell in our DFT code (6 atoms): 16 s on 8 vCPUs (AMD EPYC).", "DD-RSH-CAM band edges of the host in our DFT code (6 atoms): 15 s on 8 vCPUs (AMD EPYC).", "DD-RSH-CAM relaxation, with a search for lower states, in our DFT code, 7 runs (72 atoms): 21 to 66 s each on one H200.", "HSE06 single point, with a search for lower states, in our DFT code (72 atoms): 12 s on one H200.", "HSE06 relaxation, with a search for lower states, in our DFT code (72 atoms): 1,113 s on 8 vCPUs (Intel Xeon).", "DD-RSH-CAM single point, with a search for lower states, in our DFT code (72 atoms): 17 s on one H200.", "DD-RSH-CAM relaxation, with a search for lower states, in our DFT code (72 atoms): 1,364 s on 8 vCPUs (AMD EPYC).", "HSE06 single point of a reference in our DFT code, 2 runs (2 to 12 atoms): 10 to 20 s each on 8 vCPUs (AMD EPYC).", "r²SCAN single point, with a search for lower states, in our DFT code, 4 runs (72 atoms): 32 to 75 s each on 8 vCPUs (AMD EPYC).", "r²SCAN single point of a reference in our DFT code, 2 runs (2 to 12 atoms): 4 to 9 s each on 8 vCPUs (AMD EPYC)."]}